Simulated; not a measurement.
{"formula": "MgTi2O2(PO4)2", "space_group": "P2_1/c", "property": "infrared spectrum", "method": {"name": "r²SCAN, from the harmonic vibrations at Γ and the Born charges", "program": "dft", "known_error": "In our tests of r²SCAN on 200 measured infrared and Raman lines of 41 crystals, half of the frequencies were within 1.6% and nine in ten within 7%, soft ones worst, but no intensity was compared with a measurement."}, "notes": ["By symmetry, the optical modes are 21Ag + 21Bg, seen in Raman spectra alone; and 23Au + 22Bu, seen in infrared spectra alone.", "Only a few kinds of bond are examined in naming a mode's motion, so it may also stretch others.", "The lines are at their harmonic, transverse frequencies. Stability away from Γ wasn't calculated. Intensities are areas, averaged over directions and for a mole of the formula as it's written. A relative one has the largest as 100, and is null where symmetry forbids the line. Brackets give the direction of the field that is absorbed. Only the main shares of the kinetic energy are given.", "The remaining notes are on the crystal's structure and ground state.", "In a wide-gap oxide of Ti, V, Nb, Ta, Mo or W, the gap in r²SCAN is typically 0 to 15% below the measured edge of absorption, by our tests."], "structure": {"cell": {"a": 7.36, "b": 7.404, "c": 7.323, "beta": 119.47}, "sites": [["Mg", "2a", 0, 0, 0], ["Ti", "4e", 0.2665, 0.2225, 0.793], ["P", "4e", 0.2444, 0.6216, 0.9947], ["O", "4e", 0.0593, 0.7481, 0.4134], ["O", "4e", 0.2139, 0.0034, 0.3136], ["O", "4e", 0.2313, 0.1607, 1.0015], ["O", "4e", 0.2592, 0.5083, 0.1768], ["O", "4e", 0.443, 0.7336, 0.0716]], "relaxed_in": "r²SCAN", "starting_structure": "a calculated one from the Materials Project"}, "values": {"infrared_active_lines": 45, "strongest_line_cm-1": 697, "its_intensity_km_per_mol": 3605, "total_intensity_km_per_mol": 19455, "highest_polar_longitudinal_frequency_cm-1": 1219, "lines": [{"frequency_cm-1": 111, "symmetry": "Bg", "relative_intensity": null, "raman_active": true, "kinetic_energy": "O 91%", "motion": "turns PO₄ groups"}, {"frequency_cm-1": 128, "symmetry": "Au (∥ b)", "relative_intensity": 0, "raman_active": false, "kinetic_energy": "O 68%, Mg 17%"}, {"frequency_cm-1": 129, "symmetry": "Ag", "relative_intensity": null, "raman_active": true, "kinetic_energy": "O 79%", "motion": "turns PO₄ groups"}, {"frequency_cm-1": 144, "symmetry": "Au (∥ b)", "relative_intensity": 0, "raman_active": false, "kinetic_energy": "O 71%, Ti 20%", "motion": "turns PO₄ groups"}, {"frequency_cm-1": 150, "symmetry": "Bu (⊥ b)", "relative_intensity": 0, "raman_active": false, "kinetic_energy": "O 66%, Ti 28%", "motion": "turns PO₄ groups"}, {"frequency_cm-1": 153, "symmetry": "Ag", "relative_intensity": null, "raman_active": true, "kinetic_energy": "O 60%, Ti 22%, P 18%"}, {"frequency_cm-1": 154, "symmetry": "Bg", "relative_intensity": null, "raman_active": true, "kinetic_energy": "O 69%, Ti 17%"}, {"frequency_cm-1": 154, "symmetry": "Ag", "relative_intensity": null, "raman_active": true, "kinetic_energy": "O 63%, Ti 28%"}, {"frequency_cm-1": 174, "symmetry": "Au (∥ b)", "relative_intensity": 0, "raman_active": false, "kinetic_energy": "O 41%, Mg 24%, Ti 20%"}, {"frequency_cm-1": 187, "symmetry": "Bg", "relative_intensity": null, "raman_active": true, "kinetic_energy": "O 74%, Ti 18%"}, {"frequency_cm-1": 189, "symmetry": "Ag", "relative_intensity": null, "raman_active": true, "kinetic_energy": "Ti 47%, O 44%"}, {"frequency_cm-1": 196, "symmetry": "Bu (⊥ b)", "relative_intensity": 1, "raman_active": false, "kinetic_energy": "O 77%", "motion": "turns PO₄ groups"}, {"frequency_cm-1": 211, "symmetry": "Bg", "relative_intensity": null, "raman_active": true, "kinetic_energy": "O 68%, P 16%, Ti 16%"}, {"frequency_cm-1": 216, "symmetry": "Ag", "relative_intensity": null, "raman_active": true, "kinetic_energy": "O 73%, P 18%", "motion": "shifts PO₄ groups"}, {"frequency_cm-1": 223, "symmetry": "Au (∥ b)", "relative_intensity": 0, "raman_active": false, "kinetic_energy": "O 77%", "motion": "turns PO₄ groups"}, {"frequency_cm-1": 226, "symmetry": "Bg", "relative_intensity": null, "raman_active": true, "kinetic_energy": "O 70%, Ti 25%"}, {"frequency_cm-1": 232, "symmetry": "Bu (⊥ b)", "relative_intensity": 21, "raman_active": false, "kinetic_energy": "O 58%, Ti 22%"}, {"frequency_cm-1": 237, "symmetry": "Au (∥ b)", "relative_intensity": 0, "raman_active": false, "kinetic_energy": "O 57%, Mg 22%"}, {"frequency_cm-1": 248, "symmetry": "Ag", "relative_intensity": null, "raman_active": true, "kinetic_energy": "O 50%, Ti 48%"}, {"frequency_cm-1": 249, "symmetry": "Bu (⊥ b)", "relative_intensity": 0, "raman_active": false, "kinetic_energy": "O 51%, Mg 29%, Ti 18%"}, {"frequency_cm-1": 253, "symmetry": "Bu (⊥ b)", "relative_intensity": 5, "raman_active": false, "kinetic_energy": "O 43%, Mg 42%"}, {"frequency_cm-1": 265, "symmetry": "Au (∥ b)", "relative_intensity": 2, "raman_active": false, "kinetic_energy": "O 67%, Mg 25%"}, {"frequency_cm-1": 273, "symmetry": "Bg", "relative_intensity": null, "raman_active": true, "kinetic_energy": "O 75%, P 17%"}, {"frequency_cm-1": 273, "symmetry": "Ag", "relative_intensity": null, "raman_active": true, "kinetic_energy": "O 82%, Ti 17%"}, {"frequency_cm-1": 275, "symmetry": "Au (∥ b)", "relative_intensity": 0, "raman_active": false, "kinetic_energy": "Mg 54%, O 24%, Ti 20%"}, {"frequency_cm-1": 284, "symmetry": "Bu (⊥ b)", "relative_intensity": 2, "raman_active": false, "kinetic_energy": "O 49%, Mg 27%, Ti 16%"}, {"frequency_cm-1": 289, "symmetry": "Bg", "relative_intensity": null, "raman_active": true, "kinetic_energy": "O 57%, Ti 39%"}, {"frequency_cm-1": 298, "symmetry": "Bu (⊥ b)", "relative_intensity": 1, "raman_active": false, "kinetic_energy": "O 73%, Ti 16%"}, {"frequency_cm-1": 314, "symmetry": "Ag", "relative_intensity": null, "raman_active": true, "kinetic_energy": "O 67%, P 22%", "motion": "shifts PO₄ groups"}, {"frequency_cm-1": 326, "symmetry": "Au (∥ b)", "relative_intensity": 2, "raman_active": false, "kinetic_energy": "O 59%, Ti 26%"}, {"frequency_cm-1": 327, "symmetry": "Bg", "relative_intensity": null, "raman_active": true, "kinetic_energy": "O 70%, Ti 21%"}, {"frequency_cm-1": 328, "symmetry": "Bu (⊥ b)", "relative_intensity": 13, "raman_active": false, "kinetic_energy": "O 64%, Ti 32%"}, {"frequency_cm-1": 330, "symmetry": "Au (∥ b)", "relative_intensity": 2, "raman_active": false, "kinetic_energy": "O 81%"}, {"frequency_cm-1": 345, "symmetry": "Ag", "relative_intensity": null, "raman_active": true, "kinetic_energy": "O 87%"}, {"frequency_cm-1": 346, "symmetry": "Bg", "relative_intensity": null, "raman_active": true, "kinetic_energy": "O 68%, Ti 29%"}, {"frequency_cm-1": 347, "symmetry": "Bu (⊥ b)", "relative_intensity": 5, "raman_active": false, "kinetic_energy": "O 57%, Mg 34%"}, {"frequency_cm-1": 357, "symmetry": "Bu (⊥ b)", "relative_intensity": 40, "raman_active": false, "kinetic_energy": "O 63%, Ti 34%"}, {"frequency_cm-1": 361, "symmetry": "Au (∥ b)", "relative_intensity": 3, "raman_active": false, "kinetic_energy": "O 79%"}, {"frequency_cm-1": 361, "symmetry": "Ag", "relative_intensity": null, "raman_active": true, "kinetic_energy": "O 82%"}, {"frequency_cm-1": 375, "symmetry": "Bu (⊥ b)", "relative_intensity": 16, "raman_active": false, "kinetic_energy": "O 61%, Mg 26%"}, {"frequency_cm-1": 375, "symmetry": "Ag", "relative_intensity": null, "raman_active": true, "kinetic_energy": "O 63%, Ti 34%"}, {"frequency_cm-1": 381, "symmetry": "Au (∥ b)", "relative_intensity": 0, "raman_active": false, "kinetic_energy": "O 71%, Mg 15%"}, {"frequency_cm-1": 385, "symmetry": "Bg", "relative_intensity": null, "raman_active": true, "kinetic_energy": "O 92%"}, {"frequency_cm-1": 396, "symmetry": "Bu (⊥ b)", "relative_intensity": 1, "raman_active": false, "kinetic_energy": "O 75%, Mg 17%"}, {"frequency_cm-1": 398, "symmetry": "Bg", "relative_intensity": null, "raman_active": true, "kinetic_energy": "O 69%, Ti 25%"}, {"frequency_cm-1": 402, "symmetry": "Ag", "relative_intensity": null, "raman_active": true, "kinetic_energy": "O 96%", "motion": "bends PO₄ groups"}, {"frequency_cm-1": 403, "symmetry": "Au (∥ b)", "relative_intensity": 42, "raman_active": false, "kinetic_energy": "O 47%, Ti 38%"}, {"frequency_cm-1": 414, "symmetry": "Bu (⊥ b)", "relative_intensity": 3, "raman_active": false, "kinetic_energy": "Mg 53%, O 46%"}, {"frequency_cm-1": 429, "symmetry": "Bg", "relative_intensity": null, "raman_active": true, "kinetic_energy": "O 63%, Ti 36%"}, {"frequency_cm-1": 440, "symmetry": "Au (∥ b)", "relative_intensity": 2, "raman_active": false, "kinetic_energy": "O 62%, Ti 23%"}, {"frequency_cm-1": 448, "symmetry": "Ag", "relative_intensity": null, "raman_active": true, "kinetic_energy": "O 94%", "motion": "bends PO₄ groups"}, {"frequency_cm-1": 463, "symmetry": "Au (∥ b)", "relative_intensity": 0, "raman_active": false, "kinetic_energy": "Mg 47%, O 27%, Ti 24%"}, {"frequency_cm-1": 474, "symmetry": "Au (∥ b)", "relative_intensity": 4, "raman_active": false, "kinetic_energy": "O 77%", "motion": "bends PO₄ groups"}, {"frequency_cm-1": 483, "symmetry": "Bg", "relative_intensity": null, "raman_active": true, "kinetic_energy": "O 74%, Ti 18%", "motion": "bends PO₄ groups"}, {"frequency_cm-1": 497, "symmetry": "Bu (⊥ b)", "relative_intensity": 7, "raman_active": false, "kinetic_energy": "O 75%", "motion": "bends PO₄ groups"}, {"frequency_cm-1": 550, "symmetry": "Au (∥ b)", "relative_intensity": 2, "raman_active": false, "kinetic_energy": "O 63%, P 31%", "motion": "bends PO₄ groups"}, {"frequency_cm-1": 576, "symmetry": "Bg", "relative_intensity": null, "raman_active": true, "kinetic_energy": "O 69%, P 31%", "motion": "bends PO₄ groups"}, {"frequency_cm-1": 581, "symmetry": "Ag", "relative_intensity": null, "raman_active": true, "kinetic_energy": "O 74%, P 22%", "motion": "bends PO₄ groups"}, {"frequency_cm-1": 589, "symmetry": "Bu (⊥ b)", "relative_intensity": 5, "raman_active": false, "kinetic_energy": "O 61%, P 19%", "motion": "bends PO₄ groups"}, {"frequency_cm-1": 608, "symmetry": "Bu (⊥ b)", "relative_intensity": 3, "raman_active": false, "kinetic_energy": "O 54%, P 37%", "motion": "bends PO₄ groups"}, {"frequency_cm-1": 616, "symmetry": "Ag", "relative_intensity": null, "raman_active": true, "kinetic_energy": "O 61%, P 28%", "motion": "bends PO₄ groups"}, {"frequency_cm-1": 620, "symmetry": "Bg", "relative_intensity": null, "raman_active": true, "kinetic_energy": "O 72%, P 25%", "motion": "bends PO₄ groups"}, {"frequency_cm-1": 621, "symmetry": "Au (∥ b)", "relative_intensity": 0, "raman_active": false, "kinetic_energy": "O 63%, P 28%", "motion": "bends PO₄ groups"}, {"frequency_cm-1": 629, "symmetry": "Bu (⊥ b)", "relative_intensity": 1, "raman_active": false, "kinetic_energy": "O 62%, P 25%", "motion": "bends PO₄ groups"}, {"frequency_cm-1": 632, "symmetry": "Ag", "relative_intensity": null, "raman_active": true, "kinetic_energy": "O 59%, P 28%", "motion": "bends PO₄ groups"}, {"frequency_cm-1": 637, "symmetry": "Au (∥ b)", "relative_intensity": 0, "raman_active": false, "kinetic_energy": "O 60%, P 30%", "motion": "bends PO₄ groups"}, {"frequency_cm-1": 639, "symmetry": "Bg", "relative_intensity": null, "raman_active": true, "kinetic_energy": "O 59%, P 31%", "motion": "bends PO₄ groups"}, {"frequency_cm-1": 697, "symmetry": "Bu (⊥ b)", "relative_intensity": 100, "raman_active": false, "kinetic_energy": "O 84%", "motion": "stretches Ti–O"}, {"frequency_cm-1": 698, "symmetry": "Ag", "relative_intensity": null, "raman_active": true, "kinetic_energy": "O 83%", "motion": "stretches Ti–O"}, {"frequency_cm-1": 848, "symmetry": "Bg", "relative_intensity": null, "raman_active": true, "kinetic_energy": "O 71%, Ti 24%", "motion": "stretches Ti–O"}, {"frequency_cm-1": 851, "symmetry": "Au (∥ b)", "relative_intensity": 2, "raman_active": false, "kinetic_energy": "O 72%, Ti 24%", "motion": "stretches Ti–O"}, {"frequency_cm-1": 990, "symmetry": "Ag", "relative_intensity": null, "raman_active": true, "kinetic_energy": "O 62%, P 37%", "motion": "stretches P–O antisymmetrically"}, {"frequency_cm-1": 993, "symmetry": "Au (∥ b)", "relative_intensity": 45, "raman_active": false, "kinetic_energy": "O 64%, P 36%", "motion": "stretches P–O antisymmetrically"}, {"frequency_cm-1": 1000, "symmetry": "Bg", "relative_intensity": null, "raman_active": true, "kinetic_energy": "O 68%, P 31%", "motion": "stretches P–O antisymmetrically"}, {"frequency_cm-1": 1002, "symmetry": "Bu (⊥ b)", "relative_intensity": 55, "raman_active": false, "kinetic_energy": "O 62%, P 37%", "motion": "stretches P–O antisymmetrically"}, {"frequency_cm-1": 1009, "symmetry": "Ag", "relative_intensity": null, "raman_active": true, "kinetic_energy": "O 64%, P 36%", "motion": "stretches P–O antisymmetrically"}, {"frequency_cm-1": 1018, "symmetry": "Au (∥ b)", "relative_intensity": 43, "raman_active": false, "kinetic_energy": "O 63%, P 36%", "motion": "stretches P–O antisymmetrically"}, {"frequency_cm-1": 1040, "symmetry": "Bu (⊥ b)", "relative_intensity": 66, "raman_active": false, "kinetic_energy": "O 68%, P 31%", "motion": "stretches P–O antisymmetrically"}, {"frequency_cm-1": 1043, "symmetry": "Bg", "relative_intensity": null, "raman_active": true, "kinetic_energy": "O 79%, P 20%", "motion": "stretches P–O"}, {"frequency_cm-1": 1051, "symmetry": "Bu (⊥ b)", "relative_intensity": 32, "raman_active": false, "kinetic_energy": "O 92%", "motion": "stretches P–O"}, {"frequency_cm-1": 1052, "symmetry": "Au (∥ b)", "relative_intensity": 5, "raman_active": false, "kinetic_energy": "O 90%", "motion": "stretches P–O"}, {"frequency_cm-1": 1057, "symmetry": "Ag", "relative_intensity": null, "raman_active": true, "kinetic_energy": "O 71%, P 28%", "motion": "stretches P–O"}, {"frequency_cm-1": 1072, "symmetry": "Ag", "relative_intensity": null, "raman_active": true, "kinetic_energy": "O 87%", "motion": "stretches P–O"}, {"frequency_cm-1": 1076, "symmetry": "Bg", "relative_intensity": null, "raman_active": true, "kinetic_energy": "O 74%, P 24%", "motion": "stretches P–O"}, {"frequency_cm-1": 1133, "symmetry": "Bg", "relative_intensity": null, "raman_active": true, "kinetic_energy": "O 68%, P 31%", "motion": "stretches P–O antisymmetrically"}, {"frequency_cm-1": 1141, "symmetry": "Au (∥ b)", "relative_intensity": 0, "raman_active": false, "kinetic_energy": "O 70%, P 30%", "motion": "stretches P–O antisymmetrically"}, {"frequency_cm-1": 1161, "symmetry": "Bu (⊥ b)", "relative_intensity": 5, "raman_active": false, "kinetic_energy": "O 66%, P 34%", "motion": "stretches P–O antisymmetrically"}]}, "ground_state": {"method": "r²SCAN", "program": "dft", "energy_above_hull_meV_per_atom": 0, "magnetic_order": "none"}, "notes_on_the_results": {"notes": ["The Born charges, as means over directions and each element's atoms, are 2.33 for Mg, 4.98 for Ti, 4.53 for P and −2.13 for O. A line's dipole needn't follow from the mean Born charges, since their principal values run from 3.60 to 6.15 for Ti and from −4.54 to −0.95 for O."]}, "run_times": {"this_property": ["r²SCAN DFPT Γ-point phonons, permittivity and Born charges with their ground state (30 atoms, 36 k-points, further k-points of its own for the field's response): 82 s on 16 vCPUs (AMD EPYC)."]}}